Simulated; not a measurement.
{"formula": "Cu5SnGe", "space_group": "P4/mmm", "property": "relaxed structure and formation energy", "method": {"name": "r²SCAN", "program": "dft", "known_error": "On alloys and other crystals with few anions or none in our tests, it missed measured formation enthalpies by 0.05 eV per atom and volumes by 1.5% on average. Its competing phases and elements may have used any of our builds. Put on one zero, their energies agreed within 0.13 meV per atom in nine of ten, but about one magnetic run in fifty ended in another state."}, "notes": ["A learned potential took the relaxation's first steps, and DFT finished it. No distortion of lower symmetry was looked for, except any that an order of spins or orbitals brings, so the crystal may be unstable against one.", "The values with spin–orbit coupling rest on a further run, with no atom moved. All the others leave it out.", "The hull is built from a list of measured and predicted phases of these elements, in the same method. Most of those were relaxed by a learned potential and then loosely by DFT, which in a few left the potential's cell as it was.", "In our tests the cohesive energies of 22 transition metals missed by 0.4 eV per atom on average, and a compound carries its elements' errors in proportion.", "The states at the Fermi level are averaged over about 0.1 eV.", "A label such as Cu1 counts that element's sites, in the structure's order.", "The formation energy is relative to fcc Cu, grey Sn and diamond Ge.", "Our list of phases has no other structure of this formula, so none was compared.", "r²SCAN puts grey tin, the reference for Sn, about 0.1 eV per atom too far below white tin, the metal (against the real difference in Mehl et al., arXiv:2010.07168). So a metal's formation energy can be about 0.1 eV too high for each Sn atom, as our fit to measured intermetallics also finds, with a wide scatter. That changes its energy above the hull only where elemental Sn is a competing phase."], "values": {"formation_energy_eV_per_atom": 0.081, "energy_above_hull_meV_per_atom": 81, "cohesive_energy_eV_per_atom": 3.72, "band_gap_eV": 0.0, "states_at_fermi_level_per_eV_per_atom": 0.28, "unenhanced_sommerfeld_coefficient_mJ_per_K2_per_mol_of_atoms": 0.65, "density_g_per_cm3": 8.41, "volume_Å3_per_atom": 14.35, "magnetic_order": "none", "formation_energy_with_spin_orbit_eV_per_atom": 0.082, "band_gap_with_spin_orbit_eV": 0.0, "states_at_fermi_level_with_spin_orbit_per_eV_per_atom": 0.28, "dimensions_of_bonding": 3, "is_polar": false, "nearest_neighbours_Å": {"Cu–Ge": 2.42, "Cu–Cu": 2.67, "Cu–Sn": 2.67}, "neighbours": {"Cu1": "8 Cu at 2.67 Å and 4 Sn at 2.85 Å", "Cu2": "2 Ge at 2.42 Å (113° apart), 7 Cu (2 at 2.67, 1 at 2.68 and 4 at 2.85 Å) and 2 Sn at 2.67 Å", "Sn": "12 Cu (8 at 2.67 and 4 at 2.85 Å) [cuboctahedron]", "Ge": "8 Cu at 2.42 Å [cube]"}, "lowest_mixture_of_other_formulas": [{"formula": "Cu", "share_of_atoms": 0.714}, {"formula": "Ge", "share_of_atoms": 0.143}, {"formula": "Sn", "share_of_atoms": 0.143}], "energy_above_that_mixture_meV_per_atom": 81}, "structure": {"cell": {"a": 4.029, "c": 6.191}, "sites": [["Cu", "1a", 0, 0, 0], ["Cu", "4i", 0, 0.5, 0.2835], ["Sn", "1c", 0.5, 0.5, 0], ["Ge", "1b", 0, 0, 0.5]], "relaxed_in": "r²SCAN", "before_relaxation": {"source": "a calculated one from the Alexandria database", "space_group": "P4/mmm", "cell": {"a": 4.082, "c": 6.261}, "sites": [["Cu", "1a", 0, 0, 0], ["Cu", "4i", 0, 0.5, 0.2846], ["Sn", "1c", 0.5, 0.5, 0], ["Ge", "1b", 0, 0, 0.5]]}}, "notes_on_the_results": {"notes": ["No lower state came from starting with parallel spins."]}, "run_times": {"relaxation_and_ground_state": ["The learned potential PET-MAD, first guess at the structure, which DFT may not use (7 atoms): 13 s on 4 vCPUs (Intel Xeon).", "r²SCAN single point, 5 runs (7 atoms): from 7 s (96 k-points, spin-polarised) to 25 s (864 k-points) on 4 vCPUs, summing to 72 s.", "r²SCAN relaxation (7 atoms, 384 k-points, 5 steps): 13 s on 4 vCPUs (AMD EPYC).", "r²SCAN relaxation (7 atoms, 864 k-points, 4 steps): 8 s on 16 vCPUs (AMD EPYC).", "r²SCAN single point with band energies (7 atoms, 490 k-points, bands at 209 k-points): 13 s on 4 vCPUs (AMD EPYC).", "r²SCAN single point with density of states (7 atoms, 245 k-points, 1,960-point k-mesh for the density of states): 11 s on 4 vCPUs (AMD EPYC).", "r²SCAN+SOC single point with density of states (7 atoms, 245 k-points, 1,960-point k-mesh for the density of states): 17 s on 16 vCPUs (Intel Xeon).", "Together these used 15 vCPU-minutes."]}}